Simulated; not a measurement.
{"material": "amorphous SiO₂/largely crystalline HfO₂ with an oxide layer of 50% Eu and 50% La", "family": "dipole layers between amorphous silica and largely crystalline hafnia", "design": {"dopant": "La", "codopant": "Eu", "share": 50}, "added_cations_1e14_per_cm2": {"Eu": 3.63, "La": 3.63}, "method": "Learned potentials made this structure. NEP89 quenched the two films, and PET-MAD relaxed them, and then, with every mass set to 25 u, melted the middle of the stack at 5000 K, held it at 3200 K for 4.5 ps, cooled it to 1400 K in 9 ps and then to 100 K, and relaxed it. r²SCAN in VASP at 420 eV (PAW, Γ point, dipole correction) then relaxed it for up to 12 steps, towards 0.12 eV/Å. Atoms tagged 0 stayed where the potentials put them, and those tagged 2 moved as one body. A threshold shift is the vacuum step of a blank, which is the same stack with a layer of HfO₂, less this stack's. The learned potential is poor for open 4f shells, so it melted Y in place of Eu, and only the DFT relaxation tells the two apart. There Eu is trivalent, with its 4f electrons held in the core, so their levels are left out of the gap. Our DFT code has no PAW file of Eu, Gd or Yb with 4f in the core, so VASP calculated these cells. The undoped ones are our DFT code's.", "check_against_measurements": "This method missed its check: for six elements, differences between mean shifts were 0.32 V off, where 0.25 was allowed and predicting no change gives 0.44. That supports a large change's direction, and not its size. The other quantities are unchecked. No measured shift was compared for Eu.", "limits": "There is no silicon channel, gate metal or fixed charge, and the layer was put at the interface by hand. The potentials have no explicit long-range electrostatics. PET-MAD's energies favour large dipoles more than r²SCAN's do, so it probably exaggerates differences between layers. The slab's free faces can set its gap. The melt's height is fixed by an assumed volume for each oxide, which the added thickness mostly repeats.", "note": "This is one small glass. Its step scatters from glass to glass by 0.6 to 1.2 V, depending on the layer, so only the mean of many is a prediction. A state's shares are of its weight inside VASP's PAW spheres, and another division would give other shares.", "zero_of_the_shifts": "The blank only adds HfO₂ to HfO₂, which should shift nothing, yet its vacuum step lies 0.26 ± 0.05 V from that of the stack with no layer, for an unknown cause. So the zero of these shifts is unsure by about that much, and those from the blank were mostly more negative than the measured ones.", "threshold_shift_of_all_cells_V": {"mean": -0.536, "standard_error": 0.068, "cells": 127, "mean_from_the_stack_with_no_layer": -0.275}, "r2SCAN": {"vacuum_step_hafnia_less_silica_eV": -2.357, "slab_gap_eV": 3.649, "highest_filled_state_shares": {"Si": 0.0, "O": 0.94, "Hf": 0.0, "La": 0.01, "Eu": 0.04}, "lowest_empty_state_shares": {"Si": 0.0, "O": 0.14, "Hf": 0.86, "La": 0.0, "Eu": 0.0}, "threshold_shift_V": 0.741, "largest_force_left_eV_per_angstrom": 0.235, "dopants": {"Eu": {"effective_coordination_number": 5.17, "oxygen_bond_angstrom": 2.312, "share_of_its_oxygens_on_Si": 0.6, "share_of_its_oxygens_on_Hf": 0.4}, "La": {"effective_coordination_number": 4.9, "oxygen_bond_angstrom": 2.366, "share_of_its_oxygens_on_Si": 0.44, "share_of_its_oxygens_on_Hf": 0.39}}, "Si_O_Si_bridges": 40, "oxygens_on_one_Si": 16, "O_O_bonds": 0}, "structure_from_the_learned_potentials": {"cell_angstrom": [10.5, 10.5, 29.0], "elements": "Si O Si O O O O O O Si O O O O Si Si O Si O Si O O O O Si O Si Si O O Si O O Si Si Si O O O Si O Si O O O Si Si Si Si O O O O O O O O O O O Si Si O O Si O O Si O O O O Hf O O O O O O O O O O O Hf Hf Hf O Hf O O O O O Hf Hf O O Hf O Hf O O O Hf O O O O Hf Hf O O Hf O O O O Hf Hf O O Hf Hf O O Hf O O Hf O O O Hf Hf O O O Hf O Hf O Hf O La O O O La O O Eu O La Eu O Eu O O O O La O Eu", "tags": "11101010110010101110000110000110000010011010110111100110111000100001110011112122211211121222111221212222121122212221211121121112211112211221222211111111111111111111", "positions_angstrom": [[6.607, 1.24, 14.569], [10.231, 0.956, 10.076], [1.41, 8.541, 10.659], [9.895, 1.526, 6.045], [6.264, 4.372, 12.793], [2.95, 8.216, 5.323], [3.991, 9.689, 16.175], [3.954, 6.67, 8.748], [10.397, 3.756, 14.268], [1.269, 3.911, 15.232], [7.539, 0.433, 5.276], [5.524, 9.154, 5.248], [1.374, 9.907, 11.656], [8.316, 4.594, 7.688], [0.653, 10.038, 15.0], [4.426, 3.384, 8.571], [2.982, 1.752, 12.165], [7.146, 4.931, 8.773], [5.06, 1.817, 14.722], [0.412, 2.685, 6.588], [1.203, 8.597, 7.234], [1.874, 0.763, 8.212], [1.94, 2.366, 6.172], [7.057, 6.51, 8.898], [10.282, 3.438, 12.654], [10.326, 4.081, 6.023], [7.068, 9.426, 5.718], [8.041, 10.284, 8.318], [0.317, 2.795, 8.217], [5.209, 8.56, 10.135], [1.661, 0.826, 12.468], [9.375, 7.399, 7.268], [2.1, 6.208, 6.817], [9.219, 7.242, 5.651], [4.06, 9.236, 5.978], [2.875, 1.327, 7.022], [1.508, 7.142, 11.612], [3.12, 4.274, 8.242], [8.546, 5.795, 5.326], [7.59, 4.571, 11.915], [3.996, 6.621, 15.188], [1.636, 7.568, 6.044], [7.074, 1.012, 13.052], [5.764, 4.244, 8.218], [7.425, 4.358, 10.298], [3.054, 2.965, 11.024], [8.265, 1.59, 6.154], [4.109, 8.278, 9.032], [1.598, 5.548, 11.093], [4.411, 2.926, 10.152], [7.696, 10.132, 9.869], [0.289, 7.352, 5.118], [3.415, 0.221, 5.979], [1.774, 2.57, 10.172], [2.674, 8.731, 9.706], [9.588, 9.929, 7.982], [0.399, 4.7, 11.829], [7.631, 2.275, 15.386], [1.312, 10.259, 16.444], [7.849, 1.303, 7.732], [10.303, 8.498, 8.032], [2.657, 5.803, 8.292], [1.518, 5.769, 9.484], [7.112, 9.356, 7.35], [8.732, 4.411, 6.145], [4.313, 8.902, 7.529], [8.168, 8.371, 5.117], [0.85, 1.645, 9.195], [2.58, 3.628, 14.378], [0.096, 8.294, 9.672], [4.19, 2.051, 7.668], [7.878, 3.098, 5.652], [4.388, 9.631, 18.195], [7.53, 2.876, 19.152], [8.723, 3.349, 12.263], [0.872, 5.953, 20.081], [0.82, 4.176, 23.882], [4.599, 2.989, 19.59], [4.322, 4.176, 23.882], [0.821, 9.425, 23.883], [9.573, 1.766, 21.873], [4.398, 8.329, 19.829], [5.967, 0.402, 18.153], [7.821, 9.424, 23.882], [9.465, 2.154, 16.11], [4.132, 4.55, 18.384], [6.061, 7.105, 19.59], [4.323, 9.424, 23.882], [2.58, 7.265, 19.779], [6.072, 9.742, 22.063], [6.07, 1.768, 21.873], [9.573, 9.741, 22.062], [4.312, 0.513, 20.25], [8.687, 9.0, 12.328], [0.666, 4.82, 18.244], [2.571, 8.274, 23.453], [4.318, 6.984, 23.82], [0.601, 8.43, 14.73], [9.572, 3.025, 23.455], [6.701, 10.337, 15.403], [4.322, 5.609, 22.352], [7.824, 4.175, 23.883], [7.824, 6.983, 23.823], [4.323, 1.734, 23.83], [9.633, 7.482, 19.75], [2.571, 4.493, 22.064], [2.475, 8.567, 18.11], [2.85, 0.772, 18.163], [9.572, 4.489, 22.06], [6.072, 3.024, 23.456], [9.572, 8.273, 23.454], [9.554, 1.058, 17.844], [0.822, 6.983, 23.827], [4.323, 0.362, 22.357], [2.566, 7.02, 21.869], [4.253, 5.821, 20.172], [0.822, 1.734, 23.828], [8.194, 6.066, 12.276], [8.059, 4.697, 18.52], [0.97, 9.951, 18.449], [2.574, 1.772, 21.875], [7.748, 7.776, 15.299], [9.383, 1.867, 19.726], [2.572, 3.026, 23.457], [0.817, 0.913, 20.012], [2.2, 3.596, 18.886], [2.798, 1.926, 19.789], [6.073, 4.492, 22.065], [6.073, 7.017, 21.871], [6.095, 1.557, 19.746], [9.306, 3.928, 17.049], [9.951, 3.726, 19.47], [7.747, 8.24, 19.516], [7.823, 0.359, 22.355], [0.821, 5.611, 22.353], [0.913, 8.571, 20.083], [7.834, 5.784, 20.228], [7.822, 1.733, 23.825], [0.823, 0.362, 22.356], [7.862, 0.595, 20.269], [7.824, 5.608, 22.353], [9.575, 7.017, 21.871], [6.072, 8.274, 23.453], [2.573, 9.745, 22.066], [7.848, 9.422, 17.291], [1.07, 2.622, 16.227], [0.35, 1.876, 12.496], [6.116, 5.408, 18.231], [4.805, 4.257, 14.534], [2.598, 6.019, 18.07], [9.931, 8.786, 18.076], [9.163, 7.542, 13.725], [9.561, 6.159, 18.233], [7.269, 7.867, 10.589], [8.67, 0.573, 11.644], [1.815, 0.326, 14.038], [2.275, 7.331, 16.153], [2.875, 4.556, 11.499], [4.135, 3.504, 16.734], [5.763, 8.164, 17.665], [9.79, 0.395, 14.942], [5.564, 8.371, 15.002], [1.134, 5.292, 16.091], [3.183, 1.394, 15.923]]}, "structure_after_r2SCAN": {"cell_angstrom": [10.5, 10.5, 29.0], "elements": "Si O Si O O O O O O Si O O O O Si Si O Si O Si O O O O Si O Si Si O O Si O O Si Si Si O O O Si O Si O O O Si Si Si Si O O O O O O O O O O O Si Si O O Si O O Si O O O O Hf O O O O O O O O O O O Hf Hf Hf O Hf O O O O O Hf Hf O O Hf O Hf O O O Hf O O O O Hf Hf O O Hf O O O O Hf Hf O O Hf Hf O O Hf O O Hf O O O Hf Hf O O O Hf O Hf O Hf O La O O O La O O Eu O La Eu O Eu O O O O La O Eu", "tags": "11101010110010101110000110000110000010011010110111100110111000100001110011112122211211121222111221212222121122212221211121121112211112211221222211111111111111111111", "positions_angstrom": [[6.639, 1.202, 14.47], [10.305, 0.929, 10.073], [1.427, 8.531, 10.63], [9.895, 1.526, 6.045], [6.285, 4.28, 12.679], [2.95, 8.216, 5.323], [4.044, 9.477, 16.024], [3.954, 6.67, 8.748], [10.398, 3.658, 14.235], [1.309, 3.868, 15.137], [7.539, 0.433, 5.276], [5.524, 9.154, 5.248], [1.395, 9.888, 11.626], [8.316, 4.594, 7.688], [0.728, 9.995, 14.866], [4.426, 3.384, 8.571], [3.048, 1.717, 12.085], [7.143, 4.915, 8.749], [5.122, 1.823, 14.617], [0.412, 2.685, 6.588], [1.203, 8.597, 7.234], [1.874, 0.763, 8.212], [1.94, 2.366, 6.172], [7.013, 6.489, 8.886], [10.32, 3.406, 12.602], [10.326, 4.081, 6.023], [7.068, 9.426, 5.718], [8.041, 10.284, 8.318], [0.317, 2.795, 8.217], [5.22, 8.584, 10.132], [1.717, 0.817, 12.386], [9.375, 7.399, 7.268], [2.1, 6.208, 6.817], [9.219, 7.242, 5.651], [4.06, 9.236, 5.978], [2.875, 1.327, 7.022], [1.548, 7.138, 11.595], [3.12, 4.274, 8.242], [8.546, 5.795, 5.326], [7.626, 4.488, 11.831], [4.153, 6.562, 14.978], [1.636, 7.568, 6.044], [7.056, 0.945, 12.954], [5.764, 4.244, 8.218], [7.481, 4.284, 10.227], [3.088, 2.972, 10.996], [8.265, 1.59, 6.154], [4.13, 8.275, 9.022], [1.622, 5.547, 11.081], [4.449, 2.938, 10.146], [7.721, 10.116, 9.87], [0.289, 7.352, 5.118], [3.415, 0.221, 5.979], [1.795, 2.616, 10.151], [2.692, 8.728, 9.689], [9.588, 9.929, 7.982], [0.438, 4.72, 11.866], [7.711, 2.191, 15.26], [1.388, 10.161, 16.318], [7.849, 1.303, 7.732], [10.303, 8.498, 8.032], [2.657, 5.803, 8.292], [1.513, 5.761, 9.478], [7.112, 9.356, 7.35], [8.732, 4.411, 6.145], [4.313, 8.902, 7.529], [8.168, 8.371, 5.117], [0.878, 1.658, 9.186], [2.574, 3.54, 14.235], [0.105, 8.272, 9.664], [4.19, 2.051, 7.668], [7.878, 3.098, 5.652], [4.514, 9.539, 18.039], [7.663, 2.822, 19.022], [8.772, 3.294, 12.198], [1.012, 5.88, 19.909], [0.959, 4.105, 23.676], [4.736, 2.897, 19.365], [4.46, 4.105, 23.676], [0.96, 9.354, 23.677], [9.712, 1.696, 21.667], [4.527, 8.251, 19.667], [6.06, 0.336, 17.981], [7.96, 9.353, 23.676], [9.533, 2.128, 15.959], [4.248, 4.503, 18.236], [6.195, 7.04, 19.401], [4.462, 9.354, 23.676], [2.708, 7.202, 19.608], [6.211, 9.671, 21.857], [6.209, 1.698, 21.667], [9.712, 9.67, 21.856], [4.449, 0.452, 20.073], [8.758, 8.873, 12.294], [0.815, 4.767, 18.086], [2.71, 8.203, 23.247], [4.457, 6.913, 23.614], [0.708, 8.401, 14.551], [9.711, 2.954, 23.249], [6.707, 10.304, 15.317], [4.461, 5.538, 22.146], [7.963, 4.104, 23.677], [7.963, 6.912, 23.617], [4.462, 1.664, 23.623], [9.752, 7.407, 19.562], [2.71, 4.423, 21.858], [2.604, 8.538, 18.01], [2.973, 0.693, 18.006], [9.711, 4.418, 21.854], [6.211, 2.953, 23.25], [9.711, 8.203, 23.248], [9.657, 1.007, 17.677], [0.961, 6.912, 23.621], [4.462, 0.292, 22.151], [2.705, 6.949, 21.663], [4.386, 5.753, 20.002], [0.961, 1.663, 23.622], [8.208, 5.981, 12.188], [8.181, 4.628, 18.338], [1.084, 9.876, 18.32], [2.712, 1.701, 21.668], [7.868, 7.768, 15.242], [9.5, 1.81, 19.538], [2.711, 2.955, 23.251], [0.945, 0.851, 19.839], [2.346, 3.561, 18.771], [2.94, 1.864, 19.601], [6.212, 4.421, 21.858], [6.212, 6.947, 21.665], [6.228, 1.492, 19.556], [9.304, 3.887, 16.834], [10.089, 3.648, 19.234], [7.875, 8.167, 19.363], [7.962, 0.288, 22.149], [0.96, 5.54, 22.147], [1.031, 8.497, 19.933], [7.981, 5.725, 20.045], [7.961, 1.662, 23.619], [0.962, 0.291, 22.15], [7.99, 0.526, 20.074], [7.963, 5.538, 22.147], [9.714, 6.946, 21.665], [6.211, 8.204, 23.246], [2.712, 9.675, 21.859], [7.961, 9.373, 17.147], [1.137, 2.63, 16.201], [0.433, 1.878, 12.446], [6.238, 5.341, 18.079], [4.796, 4.277, 14.359], [2.738, 5.98, 17.909], [10.054, 8.715, 17.933], [9.288, 7.369, 13.657], [9.707, 6.076, 18.066], [7.294, 7.854, 10.528], [8.752, 0.507, 11.663], [1.891, 0.314, 13.951], [2.432, 7.394, 15.975], [2.91, 4.568, 11.481], [4.186, 3.524, 16.568], [5.894, 8.101, 17.538], [9.87, 0.359, 14.794], [5.703, 8.312, 14.796], [1.215, 5.27, 15.946], [3.255, 1.369, 15.778]]}, "run_times": ["melt and quench of 2 cells with the learned potential PET-MAD, 64 runs (164 atoms): 2,066 to 4,894 s each on 4 vCPUs (AMD EPYC, Intel Xeon).", "r²SCAN relaxation in VASP, 127 runs (164 atoms): 2,316 to 6,812 s each on 16 vCPUs (AMD EPYC, Intel Xeon).", "HSE06 single point in VASP, 4 runs (164 atoms): 1,960 to 2,099 s each on 16 vCPUs (AMD EPYC)."]}